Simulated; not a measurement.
{"formula": "ScRe2O6", "space_group": "P2_1/c", "property": "surface energy and work function", "of": {"face": "(1 1 -1)", "termination": "O, with 2 O at 0.25 Å beneath it as cut"}, "method": {"name": "r²SCAN on a slab", "program": "dft", "known_error": "In our r²SCAN tests, work functions were 0.2 eV too low on average and up to 0.7 (37 faces of 16 crystals), and five elements' mean surface energies within 21% of measurement; compounds' are untested."}, "notes": ["The surface stress is rough: in our test on one face of a metal, it went from 0.8 to 1.9 N/m with the mesh and the thickness.", "The cut breaks 6.8 Re–O (1.94 to 1.96 Å) and 3.4 Sc–O (2.10 Å) bonds per nm², for the two new faces together.", "The slab is bare and stoichiometric. A learned potential (PET-OMat) chose its cut and starting positions, from which r²SCAN relaxed it. A reconstruction may have been missed, and no other thickness was tried.", "The values leave out spin–orbit coupling."], "values": {"surface_energy_J_per_m2": 1.49, "work_function_eV": 5.47, "tensile_surface_stress_averaged_over_directions_N_per_m": 0.9, "outer_atoms_move_out_from_slab_middle_A": {"O": 0.02}}, "structure": {"cell": {"a": 7.485, "b": 4.815, "c": 5.613, "beta": 97.89}, "sites": [["Sc", "2a", 0, 0, 0], ["Re", "4e", 0.3509, 0.0093, 0.3722], ["O", "4e", 0.1185, 0.6753, 0.8261], ["O", "4e", 0.2536, 0.2175, 0.0793], ["O", "4e", 0.4299, 0.7328, 0.1579]], "relaxed_in": "r²SCAN", "starting_structure": "a calculated one from the Materials Project", "slab": {"atoms": 72, "thickness_A": 13.6, "surface_cell": {"a": 7.39, "b": 8.72, "gamma": 66.5}}}, "ground_state": {"method": "r²SCAN", "program": "dft", "energy_above_hull_meV_per_atom": 4, "magnetic_order": "none"}, "run_times": {"this_property": ["The learned potential PET-OMat, first guess at the structure, which DFT may not use (18 atoms): 9 s on 4 vCPUs (Intel Xeon).", "The learned potential PET-OMat, screening and relaxations of candidate slabs, 4 runs: from 1.7 min (at most 112 atoms, 1 face) to 13 min (at most 112 atoms, 12 faces) on 16 vCPUs (AMD EPYC), summing to 23 min.", "r²SCAN relaxation in a fixed cell, 4 runs (cell with vacuum): from 43 s (36 atoms, 56 k-points, 6 steps) to 2.4 min (72 atoms, 28 k-points, 9 steps) on 16 vCPUs (AMD EPYC), summing to 5.5 min.", "r²SCAN single point, 8 runs: from 23 s (18 atoms, 1,152 k-points) to 1.8 min (72 atoms, 56 k-points, cell with vacuum) on 16 vCPUs (AMD EPYC), summing to 7.6 min.", "Together these used 9.6 vCPU-hours.", "These runs were for 4 cuts of its faces together."]}}